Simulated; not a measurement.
{"formula": "Y2CoAs", "space_group": "Amm2", "property": "orbital make-up of the electronic states", "method": {"name": "r²SCAN, with Löwdin's projections of the states", "program": "our DFT code", "known_error": "In our tests on 61 crystals, our DFT code and VASP agreed within 0.05 eV on a centre and 1 point on a share nine times in ten, but another choice of orbitals often changes a share by 10 to 60% of itself, and typically moves a centre by 0.1 eV, or by 0.3 for an early metal's d and 0.7 for a metal's p."}, "notes": ["Our DFT code projects the states on free atoms' orbitals, made orthogonal by Löwdin's method, and our own script averages over energy, so counts and shares are approximate.", "A shell's centre is the mean energy of the middle 80% of its filled states, over all its element's atoms, and its marks are the means around their 10% and 90% points. Its count includes its share of the bonds, so a formally empty shell has one too.", "Energies are from the Fermi level, and states are counted down to −12 eV, or −17 for Y 4d, As 4s and As 4p. A shell may have gaps between its marks, so its centre is a mean and needn't be a level. Weight in a distant band can pull a mark far out, and the centre too.", "Densities of states are of both spins, and are converged to about 5%, except beside narrow peaks and in dips. Those at the Fermi level are averaged over about 0.1 eV, so beside a steep edge they take in its tail.", "The rest of the states lies in shells that aren't named, such as most elements' outer s, or in no orbital, as between the atoms. Most metals' empty p shells aren't projected on, so their neighbours' counts and shares take in part of that weight.", "The d shell of Y is wide enough to take in part of the neighbours' states, so its weight in the filled states and at the Fermi level can be too high.", "The remaining notes are on the crystal's structure and ground state.", "r²SCAN puts the magnetic metals Cr, Fe and Co too low in energy beside many of their compounds, so one that has been made can seem unstable, most of all where that element is among its competing phases.", "r²SCAN can give a metal moments that are too large, or that the real one lacks, and can choose the wrong order."], "caution": "The crystal's structure or ground state is in some doubt; see the notes after the results.", "values": {"filled_shells": {"Y 4d": {"electrons_per_atom": 2.1, "centre_eV": -2.16, "lower_mark_eV": -6.3, "upper_mark_eV": -0.5}, "Co 3d": {"electrons_per_atom": 7.8, "centre_eV": -2.01, "lower_mark_eV": -3.4, "upper_mark_eV": -0.9}, "As 4s": {"electrons_per_atom": 1.5, "centre_eV": -11.46, "lower_mark_eV": -11.8, "upper_mark_eV": -9.9}, "As 4p": {"electrons_per_atom": 4.0, "centre_eV": -3.51, "lower_mark_eV": -4.9, "upper_mark_eV": -1.4}}, "states_at_the_fermi_level_per_eV_per_atom": 0.39, "mean_states_per_eV_per_atom_in_ranges_from_the_fermi_level": {"−1.5 to 0 eV": 0.92, "−0.3 to 0 eV": 0.33, "0 to 0.3 eV": 0.44, "0 to 1.5 eV": 0.71}, "shares_at_the_fermi_level_percent": {"Y 4d": 59, "Co 3d": 18, "As 4p": 4, "the rest": 19}, "states_at_the_fermi_level_per_eV_per_atom_of_its_element": {"Y 4d": 0.46, "Co 3d": 0.28, "As 4s": 0.004, "As 4p": 0.058}}, "structure": {"cell": {"a": 4.09, "b": 3.946, "c": 10.733}, "sites": [["Y", "2a", 0, 0, 0], ["Y", "2b", 0.5, 0, 0.281], ["Co", "2a", 0, 0, 0.723], ["As", "2b", 0.5, 0, 0.5689]], "relaxed_in": "r²SCAN", "starting_structure": "a calculated one from the Alexandria database"}, "ground_state": {"method": "r²SCAN", "program": "our DFT code", "energy_above_hull_meV_per_atom": 97, "magnetic_order": "antiferromagnetic"}, "notes_on_the_results": {"notes": ["Within 1.5 eV of the Fermi level the density of states, per eV and atom and averaged over about 0.1 eV, is highest (1.61) at −1.45 eV. It stays above half of that from −1.63 to −0.88 eV, which reaches beyond those 1.5 eV. Within 1.5 eV of the Fermi level it is lowest (0.30) at −0.30 eV.", "The remaining notes are on the crystal's structure and ground state.", "In its magnetic order, a distortion shifts atoms by up to 0.02 Å, which is averaged out in the structure that is given."]}, "run_times": {"this_property": ["Our DFT code, r²SCAN single point with density of states (16 atoms, 300 k-points, 1,296-point k-mesh for the density of states, spin-polarised): 5.9 min on 16 vCPUs (Intel Xeon)."]}}